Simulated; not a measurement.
{"formula": "Ti3Rh2Cu", "space_group": "P4/mmm", "property": "Bader charges", "method": {"name": "r²SCAN, with Bader's analysis of the density", "program": "our DFT code", "known_error": "In our tests on over 100 crystals, our DFT code's and VASP's mean charges of an element differed by 0.01 e in the median, and by about 0.3 e at most, in perchlorates, where our DFT code's match a calculation with all the electrons."}, "notes": ["Sites are numbered by element in the order of the structure's list, and are given only where an element's atoms differ by 0.05 e or more.", "A Bader charge is not an oxidation state: in a salt it's usually smaller, and in an alloy it also counts how the atoms share the space.", "Our own script averages the atoms' charges, and gives any maximum of the density on a bond between two like atoms of a non-metal or metalloid to those atoms.", "Electrons between the atoms, as in an electride, count as an atom's unless the density has a maximum there."], "caution": "The crystal's structure or ground state is in some doubt; see the notes after the results.", "values": {"mean_charges_e": {"Ti": 1.38, "Rh": -1.49, "Cu": -1.15}, "charges_of_unlike_sites_e": {"Ti1": 1.46, "Ti2": 1.34}, "mean_basin_volumes_Å3": {"Ti": 10.1, "Rh": 20.2, "Cu": 17.0}}, "structure": {"cell": {"a": 3.02, "c": 9.6}, "sites": [["Ti", "1a", 0, 0, 0], ["Ti", "2g", 0, 0, 0.3366], ["Rh", "2h", 0.5, 0.5, 0.1641], ["Cu", "1d", 0.5, 0.5, 0.5]], "relaxed_in": "r²SCAN", "starting_structure": "a calculated one from the Alexandria database"}, "ground_state": {"method": "r²SCAN", "program": "our DFT code", "energy_above_hull_meV_per_atom": 51, "magnetic_order": "antiferromagnetic"}, "notes_on_the_results": {"notes": ["The remaining notes are on the crystal's structure and ground state.", "DFT often gives a metal weak moments that the real one lacks, so this one's may not be real."]}, "run_times": {"this_property": ["Our DFT code, r²SCAN single point with Bader charges (12 atoms, 512 k-points, spin-polarised): 40 s on 16 vCPUs (Intel Xeon)."]}}